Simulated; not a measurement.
{"formula": "Al2AsP", "space_group": "P-4m2", "property": "relaxed structure and formation energy", "method": {"name": "r²SCAN", "program": "dft", "known_error": "On compounds other than oxides and halides in our tests, it missed measured formation enthalpies by 0.06 eV per atom and volumes by 1.6% on average. Its competing phases and elements may have used any of our builds. Put on one zero, their energies agreed within 0.13 meV per atom in nine of ten, but about one magnetic run in fifty ended in another state."}, "notes": ["A learned potential took the relaxation's first steps, and DFT finished it. No distortion of lower symmetry was looked for, except any that an order of spins or orbitals brings, so the crystal may be unstable against one.", "The hull is built from a list of measured and predicted phases of these elements, in the same method. Most of those were relaxed by a learned potential and then loosely by DFT, which in a few left the potential's cell as it was.", "The formation energy is relative to fcc Al, black As (not its usual form) and black P (measured enthalpies usually start from red P or else from white P, which lies higher).", "The gap in r²SCAN is typically 20 to 30% too narrow, by our tests."], "structure": {"cell": {"a": 3.943, "c": 5.578}, "sites": [["Al", "2g", 0, 0.5, 0.2581], ["As", "1a", 0, 0, 0], ["P", "1c", 0.5, 0.5, 0.5]], "relaxed_in": "r²SCAN", "before_relaxation": {"source": "a calculated one, made by putting other elements into a structure from the Materials Project or the Crystallography Open Database and relaxing it with the learned potential PET-OMat", "space_group": "P-4m2", "cell": {"a": 3.973, "c": 5.612}, "sites": [["Al", "2g", 0, 0.5, 0.2591], ["As", "1a", 0, 0, 0], ["P", "1c", 0.5, 0.5, 0.5]]}}, "values": {"formation_energy_eV_per_atom": -0.679, "energy_above_hull_meV_per_atom": 7, "cohesive_energy_eV_per_atom": 4.04, "band_gap_eV": 1.59, "gap_is_direct": false, "least_direct_gap_eV": 1.82, "density_g_per_cm3": 3.06, "volume_Å3_per_atom": 21.68, "magnetic_order": "none", "dimensions_of_bonding": 3, "is_polar": false, "nearest_neighbours_Å": {"Al–P": 2.39, "Al–As": 2.44}, "neighbours": {"Al": "2 P at 2.39 Å and 2 As at 2.44 Å [AlP₂As₂ tetrahedron]", "As": "4 Al at 2.44 Å", "P": "4 Al at 2.39 Å"}, "shortest_distances_of_other_pairs_Å": {"Al–Al": 3.88}, "lowest_mixture_of_other_formulas": [{"formula": "AlAs", "space_group": "F-43m", "share_of_atoms": 0.5, "formation_energy_eV_per_atom": -0.626, "structure_is_from": "the Materials Project"}, {"formula": "AlP", "space_group": "F-43m", "share_of_atoms": 0.5, "formation_energy_eV_per_atom": -0.746, "structure_is_from": "the Materials Project"}], "energy_above_that_mixture_meV_per_atom": 7}, "notes_on_the_results": {"notes": ["Through its 2 As and 2 P, Al shares corners with 12 Al (Al–P/As–Al 108 to 111°).", "Another structure of this formula, one from Alexandria in space group I-42d, lies 3 meV per atom below the crystal, which counts as a tie, and has nearly the same volume.", "No moments survive from a start with parallel spins.", "The band gap is indirect, from Γ to M. The least direct gap lies at Γ."]}, "run_times": {"relaxation_and_ground_state": ["r²SCAN single point, 2 runs (4 atoms): 4 s (96 k-points, spin-polarised) and 8 s (490 k-points) on 4 vCPUs.", "r²SCAN relaxation (4 atoms, 96 k-points, 4 steps): 4 s on 4 vCPUs (AMD EPYC).", "r²SCAN single point with band energies, 2 runs (4 atoms, 96 k-points): 6 s (bands at 73 k-points) and 6 s (bands at 6 k-points) on 4 vCPUs.", "Together these used 1.9 vCPU-minutes."]}}